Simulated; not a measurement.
{"series": "CH2CHCH* + O* → CH2CCH* + OH*, on the clean faces of conductors", "what_changes": "the face", "about": "These values are gathered from the members' own records, and the series may have further members that aren't given here. A pair of members is compared in the methods that have both. The methods disagree on it if two put it in opposite orders, each by more than any stated margin, and it's otherwise too close to tell if one is within that margin. Signs are counted likewise. A percentage is null where the mean size is within the margin. Agreement between methods doesn't show that they're right.", "quantities": [{"quantity": "the reaction's energy, in eV", "methods_and_checks": ["Plane-wave PAW DFT. rev-vdW-DF2 made the structures and vibrations, from starts that learned potentials proposed, and r²SCAN+rVV10, optB88-vdW and RPBE are single points on those structures. optB88-vdW is close kin to rev-vdW-DF2, so their agreement shows little, and RPBE has no dispersion, so it binds large fragments too weakly. A star marks what is adsorbed. Each fragment is alone in its cell on a clean face, where a film that grows is crowded and rough. Energies are electronic, with no zero-point energy unless they say so. Against 9 binding energies of H, O and small molecules on Ru, Rh and Ir, derived from measurements, the mean absolute error was 0.33 eV (29% of the mean size) in rev-vdW-DF2, 0.49 (43%) in r²SCAN+rVV10, 0.33 (29%) in optB88-vdW and 0.29 (25%) in RPBE. In rev-vdW-DF2, all of them were too strong. RPBE's error is mostly that of NH₃ and two alkanes, which it binds too weakly or not at all. In rev-vdW-DF2, 7 differences between them of over 0.2 eV (0.61 on average) were 25% off, and 100% had the right sign. So rev-vdW-DF2 missed our pass mark (0.2 eV and 25%, with differences under 50% off and 85% right in sign). Trends between faces are barely tested. No measured case had a halogen, a precursor or a large ligand, or was on Mo or a compound."], "members": [{"member": "Cu(111)", "rev-vdW-DF2": -0.17, "r²SCAN+rVV10": -0.18, "optB88-vdW": -0.16, "RPBE": -0.15}, {"member": "Rh(100)", "rev-vdW-DF2": -0.37, "r²SCAN+rVV10": -0.35, "optB88-vdW": -0.37, "RPBE": -0.49}], "agreement": {"margin": 0.05, "all methods but RPBE": {"on_each_member's_sign": {"agree": 2, "disagree": 0}, "on_each_pair's_order": {"agree": 1, "disagree": 0}}, "all methods": {"on_each_member's_sign": {"agree": 2, "disagree": 0}, "on_each_pair's_order": {"agree": 1, "disagree": 0}}, "r²SCAN+rVV10 against rev-vdW-DF2": {"on_each_member's_sign": {"agree": 2, "disagree": 0}, "on_each_pair's_order": {"agree": 1, "disagree": 0}, "mean_difference": 0.005, "mean_absolute_difference_as_percent_of_the_mean_size": 5.6, "mean_absolute_difference_in_changes_between_members_as_percent_of_their_mean_size": 15.0}, "optB88-vdW against rev-vdW-DF2": {"on_each_member's_sign": {"agree": 2, "disagree": 0}, "on_each_pair's_order": {"agree": 1, "disagree": 0}, "mean_difference": 0.005, "mean_absolute_difference_as_percent_of_the_mean_size": 1.9, "mean_absolute_difference_in_changes_between_members_as_percent_of_their_mean_size": 5.0}, "RPBE against rev-vdW-DF2": {"on_each_member's_sign": {"agree": 2, "disagree": 0}, "on_each_pair's_order": {"agree": 1, "disagree": 0}, "mean_difference": -0.05, "mean_absolute_difference_as_percent_of_the_mean_size": 25.9, "mean_absolute_difference_in_changes_between_members_as_percent_of_their_mean_size": 70.0}}}, {"quantity": "the barrier, as the rise from the reactants to the highest of them, the top and the products, in eV", "methods_and_checks": ["Plane-wave PAW DFT. rev-vdW-DF2 made the structures and vibrations, from starts that learned potentials proposed, and r²SCAN+rVV10, optB88-vdW and RPBE are single points on those structures. optB88-vdW is close kin to rev-vdW-DF2, so their agreement shows little, and RPBE has no dispersion, so it binds large fragments too weakly. A star marks what is adsorbed. Each fragment is alone in its cell on a clean face, where a film that grows is crowded and rough. Energies are electronic, with no zero-point energy unless they say so. Against 15 barriers of small molecules on Ru, Rh, Ir and NiAl, derived from measurements (three are those of functionals that match molecular beams, one of them RPBE), the mean absolute error was 0.41 eV (46% of the mean size) in rev-vdW-DF2, 0.50 (55%) in r²SCAN+rVV10, 0.35 (39%) in optB88-vdW and 0.16 (18%) in RPBE. On average rev-vdW-DF2 put the 7 from the gas 0.56 eV (77%) too low, the 5 splittings on the surface 0.29 eV (31%) too low and the 3 recombinations 0.28 eV (22%) too high. In rev-vdW-DF2, 29 differences between them of over 0.2 eV (0.87 on average) were 58% off, and 86% had the right sign. So rev-vdW-DF2 missed our pass mark (0.2 eV and 25%, with differences under 50% off and 85% right in sign). RPBE met it. Trends between faces are barely tested. No measured case had a halogen, a precursor or a large ligand, or was on Mo or a silicide."], "members": [{"member": "Cu(111)", "rev-vdW-DF2": 1.09, "r²SCAN+rVV10": 1.29, "optB88-vdW": 1.09, "RPBE": 1.08}, {"member": "Rh(100)", "rev-vdW-DF2": 1.21, "r²SCAN+rVV10": 1.34, "optB88-vdW": 1.24, "RPBE": 1.18}], "agreement": {"margin": 0.05, "all methods but RPBE": {"on_each_member's_sign": {"agree": 2, "disagree": 0}, "on_each_pair's_order": {"agree": 0, "disagree": 0, "too_close_to_tell": 1}}, "all methods": {"on_each_member's_sign": {"agree": 2, "disagree": 0}, "on_each_pair's_order": {"agree": 0, "disagree": 0, "too_close_to_tell": 1}}, "r²SCAN+rVV10 against rev-vdW-DF2": {"on_each_member's_sign": {"agree": 2, "disagree": 0}, "on_each_pair's_order": {"agree": 0, "disagree": 0, "too_close_to_tell": 1}, "mean_difference": 0.165, "mean_absolute_difference_as_percent_of_the_mean_size": 14.3, "mean_absolute_difference_in_changes_between_members_as_percent_of_their_mean_size": 58.3}, "optB88-vdW against rev-vdW-DF2": {"on_each_member's_sign": {"agree": 2, "disagree": 0}, "on_each_pair's_order": {"agree": 1, "disagree": 0}, "mean_difference": 0.015, "mean_absolute_difference_as_percent_of_the_mean_size": 1.3, "mean_absolute_difference_in_changes_between_members_as_percent_of_their_mean_size": 25.0}, "RPBE against rev-vdW-DF2": {"on_each_member's_sign": {"agree": 2, "disagree": 0}, "on_each_pair's_order": {"agree": 1, "disagree": 0}, "mean_difference": -0.02, "mean_absolute_difference_as_percent_of_the_mean_size": 1.7, "mean_absolute_difference_in_changes_between_members_as_percent_of_their_mean_size": 16.7}}}]}